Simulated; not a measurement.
{"formula": "Ti6PtSb2", "space_group": "P-62m", "property": "Bader charges", "method": {"name": "r²SCAN, with Bader's analysis of the density", "program": "our DFT code", "known_error": "In our tests on over 100 crystals, our DFT code's and VASP's mean charges of an element differed by 0.01 e in the median, and by about 0.3 e at most, in perchlorates, where our DFT code's match a calculation with all the electrons."}, "notes": ["Sites are numbered by element in the order of the structure's list, and are given only where an element's atoms differ by 0.05 e or more.", "A Bader charge is not an oxidation state: in a salt it's usually smaller, and in an alloy it also counts how the atoms share the space.", "Our own script averages the atoms' charges, and gives any maximum of the density on a bond between two like atoms of a non-metal or metalloid to those atoms.", "Electrons between the atoms, as in an electride, count as an atom's unless the density has a maximum there.", "The values leave out spin–orbit coupling."], "values": {"mean_charges_e": {"Ti": 1.09, "Pt": -2.74, "Sb": -1.9}, "charges_of_unlike_sites_e": {"Ti1": 1.03, "Ti2": 1.15}, "mean_basin_volumes_Å3": {"Ti": 12.6, "Pt": 28.0, "Sb": 29.6}}, "structure": {"cell": {"a": 7.347, "c": 3.481}, "sites": [["Ti", "3f", 0.4012, 0, 0], ["Ti", "3g", 0.7472, 0, 0.5], ["Pt", "1a", 0, 0, 0], ["Sb", "2d", "1/3", "2/3", 0.5]], "relaxed_in": "r²SCAN", "starting_structure": "a calculated one from the Alexandria database"}, "ground_state": {"method": "r²SCAN", "program": "our DFT code", "energy_above_hull_meV_per_atom": 29, "magnetic_order": "none"}, "run_times": {"this_property": ["Our DFT code, r²SCAN single point with Bader charges (9 atoms, 686 k-points): 36 s on 4 vCPUs (AMD EPYC)."]}}